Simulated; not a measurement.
{"material": "amorphous SiO₂/largely crystalline HfO₂ with an oxide layer of 50% Ge and 50% Ho", "family": "dipole layers between amorphous silica and largely crystalline hafnia", "design": {"dopant": "Ho", "codopant": "Ge", "share": 50}, "added_cations_1e14_per_cm2": {"Ge": 3.63, "Ho": 3.63}, "method": "Learned potentials made this structure. NEP89 quenched the two films, and PET-MAD relaxed them, and then, with every mass set to 25 u, melted the middle of the stack at 5000 K, held it at 3200 K for 4.5 ps, cooled it to 1400 K in 9 ps and then to 100 K, and relaxed it. r²SCAN in our DFT code at 500 eV (PAW, Γ point, dipole correction) then relaxed it for up to 12 steps, towards 0.12 eV/Å. Atoms tagged 0 stayed where the potentials put them, and those tagged 2 moved as one body. The undoped stacks' and crystalline oxides' values were calculated beforehand in our DFT code, with the same PAW files. A threshold shift is the vacuum step of a blank, which is the same stack with a layer of HfO₂, less this stack's. The learned potential is poor for open 4f shells, so it melted Y in place of Ho, and only the DFT relaxation tells the two apart. There Ho is trivalent, with its 4f electrons held in the core, so their levels are left out of the gap.", "check_against_measurements": "This method missed its check: for six elements, differences between mean shifts were 0.32 V off, where 0.25 was allowed and predicting no change gives 0.44. That supports a large change's direction, and not its size. The other quantities are unchecked. No measured shift was compared for Ge. No measured shift was compared for Ho.", "limits": "There is no silicon channel, gate metal or fixed charge, and the layer was put at the interface by hand. The potentials have no explicit long-range electrostatics. PET-MAD's energies favour large dipoles more than r²SCAN's do, so it probably exaggerates differences between layers. The slab's free faces can set its gap. The melt's height is fixed by an assumed volume for each oxide, which the added thickness mostly repeats.", "note": "This is one small glass. Its step scatters from glass to glass by 0.6 to 1.2 V, depending on the layer, so only the mean of many is a prediction. A state's shares are as our DFT code divides it among the atoms, and another division would give other shares.", "caution": "Some of these results are doubtful; see the notes after them.", "zero_of_the_shifts": "The blank only adds HfO₂ to HfO₂, which should shift nothing, yet its vacuum step lies 0.26 ± 0.05 V from that of the stack with no layer, for an unknown cause. So the zero of these shifts is unsure by about that much, and those from the blank were mostly more negative than the measured ones. This layer's mean shift is negative from the blank and positive from the stack with no layer, so the calculation doesn't show which way it moves a threshold.", "threshold_shift_of_all_cells_V": {"mean": -0.225, "standard_error": 0.069, "cells": 126, "mean_from_the_stack_with_no_layer": 0.033}, "r2SCAN": {"vacuum_step_hafnia_less_silica_eV": -2.147, "slab_gap_eV": 3.804, "highest_filled_state_shares": {"Si": 0.03, "O": 0.96, "Hf": 0.0, "Ge": 0.0, "Ho": 0.01}, "lowest_empty_state_shares": {"Si": 0.03, "O": 0.54, "Hf": 0.22, "Ge": 0.14, "Ho": 0.06}, "threshold_shift_V": 0.125, "largest_force_left_eV_per_angstrom": 0.08, "dopants": {"Ge": {"effective_coordination_number": 3.97, "oxygen_bond_angstrom": 1.757, "share_of_its_oxygens_on_Si": 0.44, "share_of_its_oxygens_on_Hf": 0.38}, "Ho": {"effective_coordination_number": 4.81, "oxygen_bond_angstrom": 2.235, "share_of_its_oxygens_on_Si": 0.5, "share_of_its_oxygens_on_Hf": 0.33}}, "Si_O_Si_bridges": 40, "oxygens_on_one_Si": 16, "O_O_bonds": 0}, "structure_from_the_learned_potentials": {"cell_angstrom": [10.5, 10.5, 29.0], "elements": "Si O Si O Si O Si Si O O O Si O Si O O O Si O O O O Si O Si O O O O Si O O O O O O Si Si Si Si Si O O O O O Si O O O O O O O O O Si O O O Si Si O O O Si O Si O O Si Si O O Hf Hf O O Hf O Hf O O O O Hf Hf O Hf O Hf O O Hf O O O O O Hf O Hf O O O O Hf O O O O Hf O O Hf O O Hf Hf O O Hf O Hf Hf O Hf O O O Hf O O O Hf O O O O O O Hf Hf O O Ge Ho O O O O O Ge Ho Ho O O Ho O O Ge Ge O O O O", "tags": "0101000011111101111111011001100100101110100001111000001000010100110100101212211221211221122211122111212111112212111122111222121212212212221212221111111111111111111111", "positions_angstrom": [[3.743, 9.258, 7.151], [5.08, 3.597, 10.797], [0.996, 9.025, 6.309], [3.468, 1.569, 10.467], [5.669, 6.847, 7.317], [3.729, 0.395, 7.364], [1.188, 6.043, 5.99], [9.689, 3.949, 5.758], [10.345, 10.081, 14.141], [3.114, 7.604, 12.273], [8.43, 2.125, 14.01], [8.73, 0.878, 9.164], [1.333, 7.584, 10.169], [1.34, 4.236, 10.832], [6.398, 7.084, 8.742], [3.753, 4.583, 17.056], [2.129, 4.03, 15.412], [5.962, 4.971, 15.195], [0.142, 4.559, 9.796], [8.804, 9.741, 9.48], [6.344, 3.425, 14.741], [0.869, 3.07, 11.797], [3.985, 4.706, 6.111], [6.763, 10.027, 10.949], [2.776, 0.407, 11.308], [5.349, 4.508, 5.185], [6.988, 3.467, 7.019], [9.042, 1.527, 10.593], [1.902, 0.768, 12.619], [10.188, 5.199, 8.424], [9.614, 4.097, 7.386], [9.006, 9.409, 12.223], [8.946, 6.193, 8.708], [3.477, 3.138, 6.35], [1.588, 5.549, 11.753], [4.702, 2.614, 8.431], [6.211, 4.59, 11.354], [9.881, 8.648, 13.41], [3.963, 2.969, 9.848], [4.295, 1.884, 7.047], [6.993, 2.589, 13.442], [2.595, 9.152, 6.001], [4.532, 5.652, 7.361], [8.241, 4.316, 5.053], [0.747, 9.041, 7.92], [2.652, 3.925, 9.872], [1.698, 7.158, 11.724], [7.942, 7.564, 10.746], [0.537, 7.826, 12.688], [8.18, 1.117, 6.015], [0.695, 7.567, 5.643], [9.844, 1.242, 8.024], [0.072, 10.287, 5.821], [0.232, 5.026, 5.172], [1.862, 10.07, 10.264], [2.716, 5.594, 5.586], [6.854, 4.629, 5.868], [5.634, 1.477, 6.234], [7.288, 1.22, 8.426], [5.618, 5.81, 12.159], [9.772, 1.103, 6.373], [8.153, 9.154, 10.83], [5.046, 8.304, 6.814], [3.22, 8.6, 8.544], [7.2, 5.051, 10.173], [7.635, 6.469, 9.577], [6.85, 6.189, 6.377], [1.746, 8.815, 9.21], [0.929, 5.877, 7.601], [10.278, 2.436, 5.574], [3.086, 5.272, 15.757], [7.044, 1.832, 6.929], [7.173, 3.606, 12.248], [3.065, 3.0, 21.934], [5.324, 1.224, 18.337], [1.816, 6.492, 23.521], [5.92, 4.747, 23.944], [1.723, 8.005, 19.625], [2.99, 9.717, 19.791], [0.67, 4.743, 23.947], [1.817, 2.995, 23.521], [6.888, 1.204, 19.98], [8.314, 2.994, 21.935], [6.951, 7.951, 19.567], [1.751, 1.198, 15.645], [9.728, 8.243, 22.416], [7.066, 2.995, 23.521], [4.945, 7.844, 15.865], [7.926, 2.944, 19.856], [0.672, 8.243, 23.941], [4.479, 8.247, 22.416], [5.594, 9.996, 22.131], [4.749, 6.522, 18.415], [5.263, 4.473, 18.501], [0.633, 9.126, 16.715], [0.672, 1.245, 23.944], [8.314, 6.498, 21.934], [9.482, 1.505, 20.273], [4.421, 5.38, 14.747], [7.738, 9.849, 19.838], [3.113, 4.748, 23.893], [8.287, 6.494, 19.871], [0.342, 6.491, 22.131], [6.64, 2.752, 18.032], [4.237, 8.239, 20.358], [1.785, 5.395, 18.967], [5.876, 8.041, 17.674], [9.392, 8.299, 20.325], [0.344, 2.995, 22.13], [3.063, 9.994, 21.933], [9.165, 10.047, 18.491], [9.729, 4.743, 22.418], [4.358, 4.869, 20.31], [9.166, 3.121, 18.238], [2.795, 2.715, 16.929], [4.279, 0.69, 19.975], [8.364, 1.248, 23.892], [1.815, 9.993, 23.518], [0.119, 8.552, 18.608], [9.6, 4.734, 20.217], [2.427, 6.721, 16.066], [9.729, 1.246, 22.417], [5.921, 1.245, 23.946], [7.065, 6.496, 23.52], [10.358, 1.32, 18.507], [3.114, 8.245, 23.891], [3.23, 6.479, 19.832], [3.113, 1.247, 23.886], [1.154, 2.864, 18.074], [8.36, 4.746, 23.889], [4.479, 4.746, 22.417], [7.064, 4.851, 19.604], [8.364, 8.246, 23.893], [8.313, 9.997, 21.935], [0.083, 4.759, 18.438], [5.593, 2.996, 22.132], [3.064, 6.496, 21.934], [5.922, 8.248, 23.944], [4.056, 2.806, 18.572], [0.34, 9.994, 22.131], [6.347, 4.939, 16.735], [4.481, 1.245, 22.415], [7.067, 9.995, 23.522], [5.593, 6.497, 22.13], [4.29, 1.358, 16.435], [3.264, 8.304, 16.237], [10.159, 1.504, 12.383], [3.638, 9.048, 17.804], [9.151, 7.699, 14.493], [6.965, 6.058, 14.514], [2.841, 9.223, 14.859], [9.736, 1.205, 16.497], [0.396, 0.066, 15.743], [3.456, 0.618, 14.324], [8.229, 3.06, 16.231], [9.17, 5.095, 16.116], [4.078, 10.241, 12.108], [4.867, 7.329, 13.403], [6.345, 9.958, 18.123], [9.767, 6.65, 18.386], [8.331, 6.577, 15.578], [5.833, 10.31, 12.363], [1.257, 0.008, 19.038], [5.87, 1.413, 13.177], [6.039, 9.149, 13.579], [7.62, 7.5, 16.872]]}, "structure_after_r2SCAN": {"cell_angstrom": [10.5, 10.5, 29.0], "elements": "Si O Si O Si O Si Si O O O Si O Si O O O Si O O O O Si O Si O O O O Si O O O O O O Si Si Si Si Si O O O O O Si O O O O O O O O O Si O O O Si Si O O O Si O Si O O Si Si O O Hf Hf O O Hf O Hf O O O O Hf Hf O Hf O Hf O O Hf O O O O O Hf O Hf O O O O Hf O O O O Hf O O Hf O O Hf Hf O O Hf O Hf Hf O Hf O O O Hf O O O Hf O O O O O O Hf Hf O O Ge Ho O O O O O Ge Ho Ho O O Ho O O Ge Ge O O O O", "tags": "0101000011111101111111011001100100101110100001111000001000010100110100101212211221211221122211122111212111112212111122111222121212212212221212221111111111111111111111", "positions_angstrom": [[3.743, 9.258, 7.151], [5.03, 3.496, 10.85], [0.996, 9.025, 6.309], [3.328, 1.561, 10.382], [5.669, 6.847, 7.317], [3.729, 0.395, 7.364], [1.188, 6.043, 5.99], [9.689, 3.949, 5.758], [10.275, 9.822, 14.04], [3.095, 7.527, 12.218], [8.513, 2.03, 13.841], [8.72, 0.814, 9.147], [1.359, 7.496, 10.112], [1.34, 4.16, 10.778], [6.398, 7.084, 8.742], [3.698, 4.135, 16.782], [2.137, 3.515, 15.094], [5.921, 4.677, 15.065], [0.122, 4.548, 9.795], [8.73, 9.664, 9.434], [6.368, 3.144, 14.622], [0.885, 2.934, 11.677], [3.985, 4.706, 6.111], [6.638, 9.685, 10.914], [2.694, 0.386, 11.238], [5.349, 4.508, 5.185], [6.988, 3.467, 7.019], [9.014, 1.399, 10.611], [1.876, 0.633, 12.616], [10.188, 5.199, 8.424], [9.614, 4.097, 7.386], [8.917, 9.242, 12.17], [8.946, 6.193, 8.708], [3.477, 3.138, 6.35], [1.621, 5.433, 11.742], [4.702, 2.614, 8.431], [6.192, 4.537, 11.251], [9.799, 8.417, 13.3], [3.929, 2.943, 9.828], [4.295, 1.884, 7.047], [7.08, 2.486, 13.244], [2.595, 9.152, 6.001], [4.532, 5.652, 7.361], [8.241, 4.316, 5.053], [0.747, 9.041, 7.92], [2.649, 3.932, 9.803], [1.692, 7.041, 11.661], [7.969, 7.392, 10.742], [0.48, 7.645, 12.581], [8.18, 1.117, 6.015], [0.695, 7.567, 5.643], [9.844, 1.242, 8.024], [0.072, 10.287, 5.821], [0.232, 5.026, 5.172], [1.752, 10.027, 10.241], [2.716, 5.594, 5.586], [6.854, 4.629, 5.868], [5.634, 1.477, 6.234], [7.288, 1.22, 8.426], [5.634, 5.837, 11.953], [9.772, 1.103, 6.373], [8.109, 8.989, 10.761], [5.046, 8.304, 6.814], [3.22, 8.6, 8.544], [7.127, 4.915, 9.996], [7.605, 6.371, 9.534], [6.85, 6.189, 6.377], [1.736, 8.768, 9.194], [0.929, 5.877, 7.601], [10.278, 2.436, 5.574], [3.037, 4.793, 15.46], [7.044, 1.832, 6.929], [7.203, 3.665, 12.203], [2.875, 2.599, 21.754], [5.209, 0.846, 18.152], [1.626, 6.091, 23.341], [5.729, 4.346, 23.764], [1.522, 7.642, 19.574], [2.836, 9.32, 19.617], [0.479, 4.342, 23.767], [1.626, 2.593, 23.34], [6.757, 0.813, 19.782], [8.124, 2.593, 21.755], [6.777, 7.512, 19.382], [1.696, 0.728, 15.622], [9.538, 7.841, 22.236], [6.876, 2.594, 23.341], [4.787, 7.441, 15.696], [7.789, 2.558, 19.666], [0.482, 7.842, 23.761], [4.288, 7.845, 22.236], [5.403, 9.595, 21.951], [4.564, 6.108, 18.226], [5.106, 4.091, 18.324], [0.426, 8.69, 16.587], [0.481, 0.844, 23.764], [8.123, 6.096, 21.754], [9.364, 1.169, 20.106], [4.399, 5.019, 14.505], [7.549, 9.43, 19.653], [2.922, 4.347, 23.713], [8.13, 6.08, 19.698], [0.152, 6.09, 21.951], [6.519, 2.38, 17.825], [4.083, 7.837, 20.179], [1.645, 5.098, 18.63], [5.73, 7.614, 17.507], [9.182, 7.906, 20.164], [0.154, 2.594, 21.95], [2.872, 9.593, 21.753], [9.013, 9.697, 18.374], [9.539, 4.342, 22.238], [4.155, 4.477, 20.121], [9.039, 2.759, 18.062], [2.688, 2.293, 16.721], [4.13, 0.287, 19.777], [8.173, 0.847, 23.712], [1.625, 9.592, 23.338], [-0.049, 8.182, 18.493], [9.46, 4.358, 20.024], [2.31, 6.208, 15.781], [9.539, 0.844, 22.237], [5.73, 0.844, 23.766], [6.874, 6.094, 23.34], [10.25, 0.974, 18.351], [2.923, 7.844, 23.711], [3.05, 6.102, 19.644], [2.923, 0.845, 23.706], [1.025, 2.529, 17.845], [8.17, 4.345, 23.709], [4.288, 4.345, 22.237], [6.895, 4.447, 19.455], [8.174, 7.844, 23.713], [8.123, 9.595, 21.755], [-0.07, 4.415, 18.201], [5.402, 2.594, 21.952], [2.873, 6.094, 21.754], [5.731, 7.846, 23.763], [3.92, 2.405, 18.384], [0.15, 9.593, 21.951], [6.253, 4.674, 16.62], [4.291, 0.844, 22.235], [6.877, 9.594, 23.342], [5.402, 6.096, 21.949], [4.218, 0.922, 16.267], [3.074, 7.798, 16.084], [10.209, 1.378, 12.341], [3.412, 8.535, 17.657], [9.066, 7.429, 14.358], [6.917, 5.773, 14.393], [2.593, 8.77, 14.768], [9.613, 0.828, 16.358], [0.298, -0.33, 15.66], [3.413, 0.072, 14.244], [8.163, 2.71, 16.071], [9.111, 4.77, 16.015], [4.019, 10.194, 11.917], [4.802, 7.135, 13.339], [6.147, 9.526, 17.978], [9.604, 6.297, 18.232], [8.288, 6.274, 15.448], [5.738, 10.189, 12.271], [1.123, -0.369, 18.844], [6.051, 1.314, 12.838], [5.538, 9.221, 13.682], [7.516, 7.194, 16.71]]}, "notes_on_the_results": {"known_limit": "Where our DFT code holds a lanthanide's 4f shell in the core, it uses pslibrary's PAW files with an added f projector. That projector was set by agreement with VASP, so a repeat in VASP isn't wholly independent. "}, "run_times": ["melt and quench of 2 cells with the learned potential PET-MAD, 64 runs (166 atoms): 2,345 to 5,804 s each on 4 vCPUs (AMD EPYC, Intel Xeon).", "r²SCAN relaxation in our DFT code, 127 runs (166 atoms): 104 to 1,293 s each on 16 vCPUs (AMD EPYC, Intel Xeon).", "HSE06 single point in our DFT code, 4 runs (166 atoms): 643 to 992 s each on 16 vCPUs (AMD EPYC)."]}